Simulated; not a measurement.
{"formula": "EuCuOTe", "space_group": "P4/nmm", "property": "magnetic ground state among collinear orders", "method": {"name": "r²SCAN", "program": "dft", "known_error": "On compounds whose moments are Eu's in our tests, it told rightly whether a magnet has a net moment or is an antiferromagnet in 40 of 65, gave a net moment to 25 of the 51 antiferromagnets, and gave moments to all 6 that have no magnetic order. Its competing phases and elements may have used any of our builds. Put on one zero, their energies agreed within 0.13 meV per atom in nine of ten, but about one magnetic run in fifty ended in another state."}, "notes": ["The moments are spins alone, and a site's is that within a sphere whose radius is about 0.4 of its atom's shortest bond.", "The values with spin–orbit coupling rest on a further run, with no atom moved and the spins started along c. All the others leave it out.", "r²SCAN can make the volume of a compound of divalent Eu 5% too small. It also binds trivalent Eu too weakly, by about 0.6 eV for each Eu atom beyond its usual error, in our test against measurement.", "r²SCAN can choose the wrong magnetic order in a metal."], "caution": "Some of these results are doubtful; see the notes after them.", "structure": {"origin_choice": 2, "cell": {"a": 4.065, "c": 9.797}, "sites": [["Eu", "2c", 0.25, 0.25, 0.3885], ["Cu", "2a", 0.75, 0.25, 0], ["O", "2b", 0.75, 0.25, 0.5], ["Te", "2c", 0.25, 0.25, 0.8307]], "relaxed_in": "r²SCAN", "starting_structure": "a calculated one, made by putting other elements into a structure from the Materials Project or the Crystallography Open Database and relaxing it with the learned potential PET-OMat"}, "values": {"magnetic_order": "antiferromagnetic", "kind_of_order_is_decided_in_this_method": false, "net_moment_μB_per_formula_unit": 0.0, "site_moments_μB": {"Eu": [6.22, -6.22], "O": [0.09, -0.09]}, "with_spin_orbit": {"sizes_of_spin_moments_μB": {"Eu": 6.19}}, "without_it_on_the_same_k_points": {"sizes_of_spin_moments_μB": {"Eu": 6.22}}, "list_of_orders": [{"order": "the ground state's order (spins opposed in none of the Eu–Eu pairs at 3.61 Å and all at 8.14 Å)", "energy_meV_per_magnetic_atom": -0.7}, {"order": "parallel spins", "energy_meV_per_magnetic_atom": 0}, {"order": "spins opposed in 1/4 of the Eu–Eu pairs at 3.61 Å and 3/4 at 8.14 Å", "energy_meV_per_magnetic_atom": 7.4}, {"order": "spins opposed in all of the Eu–Eu pairs at 3.61 Å and none at 8.14 Å", "energy_meV_per_magnetic_atom": 12.8}]}, "ground_state": {"method": "r²SCAN", "program": "dft", "energy_above_hull_meV_per_atom": 0}, "notes_on_the_results": {"notes": ["By their coarse meshes of k-points, the list's energies can be several meV off.", "Its Eu has a moment of about 6 μB, which marks it as trivalent, or nearly so. The real trivalent ion has no moment in its ground state, since its orbital moment, which is left out here, cancels its spin. r²SCAN also puts its one empty majority-spin 4f level at or just above the Fermi level, which closes any real gap or makes it far too narrow.", "The magnetic order is undecided, since the lowest states are too close to rank with confidence. One of them has a net moment of 6.4 μB per formula unit, and the values are for another. Spins are parallel out to 6.79 Å, and opposed in half of the Eu–Eu pairs at 8.13 Å and in none at 8.90 Å. The spins form (001) layers 2.2 to 7.6 Å apart, two up and two down.", "This is the lowest state found from 12 collinear starts. The list's distances and energies, per Eu, are from rougher runs with fewer k-points, on the structure relaxed from parallel spins. With the full k-points, and relaxed only where that promised a gain, this state lies 0.8 meV per Eu below parallel spins. Relaxing this order promised next to no gain, so its structure is the one to which the parallel start relaxed. The list leaves out further states, from +13.3 up.", "r²SCAN puts europium's filled 4f states too high, which often closes a gap. In that functional the crystal's electrons nearly fill whole bands, so the real one may well be a semiconductor."]}}